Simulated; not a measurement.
{"formula": "TeS2", "space_group": "C2", "property": "Pockels effect", "method": {"name": "r²SCAN perturbation theory for χ⁽²⁾, the Raman tensors and the Born charges, and r²SCAN+rVV10 finite displacements for the vibrations at Γ, in a clamped cell at 0 K and at low optical frequency", "program": "The DFT code, with our own scripts for combining those by Veithen, Gonze and Ghosez's formula", "known_error": "In our tests on three crystals whose gaps in r²SCAN are under 1.5 eV, CdSe's r was 0.9 times the measured one, GaAs's 1.4 times, and CuCl's had the wrong sign."}, "notes": ["r is in Voigt's notation, with x, y and z along a, b and c. Symmetry gives the entries that aren't listed, and all change sign in the inverted crystal.", "Each largest value is over all polarisations of the light and directions of the field. The field's sense, which isn't given, is the one that makes r positive, and its parts' signs follow that.", "A field E changes the refractive index n by −n³rE/2.", "The electrons' and the ions' parts are given for the six largest entries only.", "The values leave out spin–orbit coupling.", "The remaining notes are on the crystal's structure and ground state.", "The gap in r²SCAN+rVV10 is typically 20 to 30% too narrow, by our tests."], "values": {"largest_r_pm_per_V": 21.9, "largest_n3r_pm_per_V": 560, "largest_n3r_over_the_permittivity_along_the_field_pm_per_V": 45.7, "of_the_largest_r": {"light_polarised": "along b", "field": "along b", "electrons_part_pm_per_V": 10.7, "ions_part_pm_per_V": 11.3, "clamped_permittivity_along_the_field": 12.3, "vibrations_that_give_most": [{"frequency_cm-1": 164, "part_pm_per_V": 10.5, "kinetic_energy": "71% on S and 29% on Te"}]}, "r_pm_per_V": {"r22": -21.9, "r61": 5.57, "r12": 5.38, "r43": -5.03, "r32": -4.85, "r63": 3.69, "r52": 1.64, "r41": 0.96}, "electrons_parts_pm_per_V": {"r22": -10.7, "r61": 5.39, "r12": 7.24, "r43": -2.68, "r32": -1.99, "r63": 1.6}, "ions_parts_pm_per_V": {"r22": -11.3, "r61": 0.18, "r12": -1.86, "r43": -2.35, "r32": -2.85, "r63": 2.09}, "refractive_indices_for_light_polarised": {"at θ = 87° from z and φ = 180° from x": 2.53, "along b": 2.944, "at θ = 3° from z and φ = 0° from x": 3.436}}, "structure": {"cell": {"a": 7.885, "b": 4.171, "c": 4.919, "beta": 89.94}, "sites": [["Te", "2a", 0, 0, 0], ["S", "4c", 0.097, 0.6262, 0.6438]], "relaxed_in": "r²SCAN+rVV10", "starting_structure": "a guess, made by putting other elements into another crystal's structure, and relaxing or resizing it with learned potentials"}, "ground_state": {"method": "r²SCAN+rVV10", "program": "dft", "energy_above_hull_meV_per_atom": 52, "magnetic_order": "none"}, "notes_on_the_results": {"notes": ["The electrons' response keeps r²SCAN's own gap, which is about 1.4 eV on its k-mesh, though a mesh can miss the band edges. The cell is clamped, as above its acoustic resonances, so the part that a piezoelectric strain adds is left out.", "The product n³r is largest for about the same light and field as r.", "The ratio of n³r to the clamped permittivity along the field is largest for about the same light and field as r."]}, "run_times": {"this_property": ["r²SCAN DFPT Raman tensors and χ⁽²⁾ with their ground state (3 atoms, 180 k-points, 1,584-point k-mesh for the density and further k-points of its own for the field's response): 64 s on 16 vCPUs (AMD EPYC).", "r²SCAN+rVV10 finite-difference Γ-point phonons with their ground state (3 atoms, 200 k-points): 18 s on 16 vCPUs (AMD EPYC).", "r²SCAN DFPT permittivity and Born charges with their ground state (3 atoms, 200 k-points, 900-point k-mesh for the density and further k-points of its own for the field's response): 61 s on 4 vCPUs (AMD EPYC).", "Together these used 26 vCPU-minutes."]}}